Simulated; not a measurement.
{"material": "amorphous Mo₅₄Fe₄₀P₆", "nominal_atomic_percent": {"Fe": 40.0, "Mo": 54.0, "P": 6.0}, "how_its_cells_were_made": "The learned potential PET-OMat-S 1.0 cooled 6 melts of about 100 atoms (starting temperature 1900 to 2300 K) at 21 to 25 K/ps, with its pressure corrected to DFT's, to 45% of their starting temperature, and then to 300 K in a few ps. VASP, in r²SCAN at one k-point, with collinear spin from a ferromagnetic start, then relaxed each glass's atoms and volume at 0 K. So fast a quench leaves more disorder than a real glass has, and the composition may really crystallise or unmix.", "cell": "Number 3 of 6. One cell's values scatter about the glass's.", "atoms_in_the_cell": {"Fe": 40, "Mo": 54, "P": 6}, "structure": {"method": "A learned potential's quench, relaxed in r²SCAN by VASP.", "cubic_cell_side_angstrom": 11.179, "positions_angstrom": {"Fe": [[11.06, 8.69, 4.48], [3.86, 1.1, 0.69], [5.78, 1.03, 10.33], [2.84, 5.11, 3.19], [3.49, 9.11, 6.24], [7.21, 4.89, 2.77], [10.46, 9.9, 0.64], [0.36, 1.78, 9.55], [0.9, 4.58, 4.52], [1.25, 2.1, 7.19], [0.7, 11.07, 8.16], [0.46, 7.41, 0.44], [3.58, 4.99, 5.37], [7.64, 0.97, 8.47], [3.38, 3.11, 2.06], [9.7, 10.34, 7.25], [5.98, 8.54, 5.29], [7.94, 1.06, 0.19], [11.11, 6.43, 5.73], [3.28, 10.14, 1.67], [5.14, 8.35, 1.36], [8.93, 9.75, 4.71], [9.75, 8.18, 6.52], [9.76, 4.77, 3.79], [9.37, 7.77, 10.93], [1.05, 9.21, 2.14], [10.01, 1.48, 7.66], [4.46, 9.34, 3.61], [6.2, 5.99, 5.77], [7.28, 6.97, 1.46], [6.87, 4.99, 0.19], [4.08, 6.0, 9.92], [4.61, 10.97, 5.49], [10.46, 3.24, 5.84], [2.54, 0.15, 6.59], [4.28, 5.18, 7.68], [10.8, 10.82, 3.17], [0.93, 9.05, 6.62], [6.66, 10.83, 4.35], [9.28, 2.49, 9.91]], "Mo": [[9.48, 5.81, 1.51], [3.69, 2.5, 6.46], [4.61, 10.04, 10.54], [0.16, 0.39, 5.45], [8.89, 3.26, 1.37], [5.96, 2.71, 1.36], [5.15, 3.69, 3.92], [2.92, 8.12, 10.74], [2.42, 3.93, 9.05], [4.35, 1.12, 3.47], [7.19, 10.1, 6.82], [2.76, 9.61, 8.58], [2.86, 7.56, 2.19], [8.42, 6.95, 4.17], [8.89, 5.61, 6.81], [0.36, 6.53, 2.94], [8.6, 11.15, 2.42], [5.88, 11.03, 1.73], [2.29, 5.26, 0.71], [5.19, 6.7, 3.56], [1.89, 2.5, 0.13], [9.59, 8.42, 2.35], [7.26, 1.95, 3.32], [4.48, 3.56, 10.66], [4.83, 5.45, 1.43], [3.05, 1.2, 9.19], [10.26, 2.23, 3.52], [0.26, 8.86, 9.41], [8.72, 1.07, 5.52], [6.21, 7.41, 10.42], [10.77, 6.55, 8.5], [8.07, 3.29, 7.68], [7.59, 9.53, 0.31], [2.09, 2.44, 4.46], [8.83, 5.38, 9.9], [9.58, 10.79, 9.7], [8.31, 8.09, 8.74], [10.72, 3.92, 8.22], [7.9, 3.85, 5.02], [5.28, 7.99, 8.08], [2.16, 10.28, 4.27], [2.39, 7.04, 7.76], [5.37, 2.66, 8.39], [1.59, 4.63, 6.76], [11.08, 4.24, 10.74], [1.55, 10.77, 10.93], [0.59, 3.79, 2.14], [4.98, 11.07, 7.9], [6.28, 1.62, 5.99], [7.0, 8.87, 2.99], [1.67, 0.92, 2.35], [6.6, 5.47, 8.63], [2.21, 7.28, 4.71], [10.58, 1.33, 0.77]], "P": [[7.11, 3.09, 10.15], [6.78, 9.97, 9.26], [7.47, 7.56, 6.61], [1.52, 6.22, 9.85], [5.81, 3.98, 6.38], [4.25, 7.04, 6.02]]}}, "density": {"method": "The volume that VASP's r²SCAN gave after the learned potential's quench.", "known_error": "Against 31 measured amorphous metals it was 3% high on average, and its root-mean-square error in a change was 9%.", "g_per_cm3": 9.03}}